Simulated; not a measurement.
{"formula": "Li2MnP4O12", "space_group": "Pnma", "property": "infrared spectrum", "method": {"name": "r²SCAN+U (U = 1.7 eV on Mn), from the harmonic vibrations at Γ and the Born charges, with those charges from Berry phases, and with the electronic permittivity in HSE06", "program": "dft", "known_error": "In our tests of r²SCAN on 200 measured infrared and Raman lines of 41 crystals, half of the frequencies were within 1.6% and nine in ten within 7%, soft ones worst, but no intensity was compared with a measurement; none of those tests was on a magnet."}, "notes": ["In our tests HSE06's electronic permittivity was 5% below the measured one in MnO, and 7 to 25% below PBEsol+U's in four oxides.", "By symmetry, the optical modes are 32Ag + 25B1g + 32B2g + 25B3g, seen in Raman spectra alone; 31B1u + 24B2u + 31B3u, seen in infrared spectra alone; and 25Au, seen in neither.", "Only a few kinds of bond are examined in naming a mode's motion, so it may also stretch others.", "The lines are at their harmonic, transverse frequencies, and a negative one is imaginary. Stability away from Γ wasn't calculated. Intensities are areas, averaged over directions and for a mole of the formula as it's written. A relative one has the largest as 100, and is null where symmetry forbids the line. Brackets give the direction of the field that is absorbed. Only the main shares of the kinetic energy are given.", "The remaining notes are on the crystal's structure and ground state.", "In our tests on oxides of divalent Mn or Ni, the gap in r²SCAN with a U was mostly too narrow, by up to 1.8 eV.", "r²SCAN+U can choose the wrong magnetic order, or give one to a crystal that really has none."], "caution": "Some of these results are doubtful; see the notes after them.", "structure": {"cell": {"a": 9.438, "b": 9.31, "c": 10.093}, "sites": [["Li", "8d", 0.0057, 0.1013, 0.1741], ["Mn", "4c", 0.0121, 0.25, 0.8044], ["P", "4c", 0.2272, 0.25, 0.5154], ["P", "4c", 0.3057, 0.25, 0.1059], ["P", "8d", 0.2081, 0.5367, 0.3877], ["O", "4c", 0.1446, 0.25, 0.6394], ["O", "4c", 0.1495, 0.25, 0.1253], ["O", "4c", 0.3855, 0.25, 0.52], ["O", "4c", 0.4012, 0.25, 0.2228], ["O", "8d", 0.1166, 0.5707, 0.2711], ["O", "8d", 0.135, 0.0587, 0.8781], ["O", "8d", 0.1477, 0.6162, 0.5161], ["O", "8d", 0.1722, 0.1241, 0.4217]], "relaxed_in": "r²SCAN+U (U = 1.7 eV on Mn)", "starting_structure": "a measured one from the Crystallography Open Database"}, "values": {"infrared_active_lines": 86, "strongest_line_cm-1": 924, "its_intensity_km_per_mol": 2273, "total_intensity_km_per_mol": 13267, "highest_polar_longitudinal_frequency_cm-1": 1344, "lines": [{"frequency_cm-1": -29, "symmetry": "B2u (∥ b)", "relative_intensity": 0, "raman_active": false, "kinetic_energy": "O 73%"}, {"frequency_cm-1": 28, "symmetry": "Au", "relative_intensity": null, "raman_active": false, "kinetic_energy": "O 88%"}, {"frequency_cm-1": 41, "symmetry": "B3g", "relative_intensity": null, "raman_active": true, "kinetic_energy": "O 64%, P 26%"}, {"frequency_cm-1": 44, "symmetry": "B3g", "relative_intensity": null, "raman_active": true, "kinetic_energy": "O 78%, P 21%"}, {"frequency_cm-1": 46, "symmetry": "B1g", "relative_intensity": null, "raman_active": true, "kinetic_energy": "O 83%, P 15%"}, {"frequency_cm-1": 53, "symmetry": "B2u (∥ b)", "relative_intensity": 0, "raman_active": false, "kinetic_energy": "O 78%, P 16%"}, {"frequency_cm-1": 84, "symmetry": "Au", "relative_intensity": null, "raman_active": false, "kinetic_energy": "O 45%, Li 26%, P 17%"}, {"frequency_cm-1": 84, "symmetry": "B1g", "relative_intensity": null, "raman_active": true, "kinetic_energy": "O 64%, Li 17%"}, {"frequency_cm-1": 85, "symmetry": "B3g", "relative_intensity": null, "raman_active": true, "kinetic_energy": "O 75%"}, {"frequency_cm-1": 86, "symmetry": "Ag", "relative_intensity": null, "raman_active": true, "kinetic_energy": "O 65%, P 25%"}, {"frequency_cm-1": 93, "symmetry": "B2g", "relative_intensity": null, "raman_active": true, "kinetic_energy": "O 64%, P 29%"}, {"frequency_cm-1": 97, "symmetry": "Ag", "relative_intensity": null, "raman_active": true, "kinetic_energy": "O 57%, P 32%"}, {"frequency_cm-1": 104, "symmetry": "Ag", "relative_intensity": null, "raman_active": true, "kinetic_energy": "O 43%, Mn 33%, P 22%"}, {"frequency_cm-1": 106, "symmetry": "B1u (∥ c)", "relative_intensity": 0, "raman_active": false, "kinetic_energy": "O 58%, P 21%, Mn 16%"}, {"frequency_cm-1": 108, "symmetry": "B3g", "relative_intensity": null, "raman_active": true, "kinetic_energy": "O 58%, Mn 24%"}, {"frequency_cm-1": 110, "symmetry": "B1g", "relative_intensity": null, "raman_active": true, "kinetic_energy": "O 62%, P 24%"}, {"frequency_cm-1": 115, "symmetry": "B1g", "relative_intensity": null, "raman_active": true, "kinetic_energy": "O 62%, P 25%"}, {"frequency_cm-1": 115, "symmetry": "B2u (∥ b)", "relative_intensity": 0, "raman_active": false, "kinetic_energy": "O 65%, P 20%, Li 15%"}, {"frequency_cm-1": 115, "symmetry": "B3u (∥ a)", "relative_intensity": 0, "raman_active": false, "kinetic_energy": "O 60%, P 28%"}, {"frequency_cm-1": 116, "symmetry": "Au", "relative_intensity": null, "raman_active": false, "kinetic_energy": "O 59%, P 26%"}, {"frequency_cm-1": 117, "symmetry": "B2g", "relative_intensity": null, "raman_active": true, "kinetic_energy": "Mn 37%, O 36%, P 26%"}, {"frequency_cm-1": 120, "symmetry": "Au", "relative_intensity": null, "raman_active": false, "kinetic_energy": "O 73%, P 26%"}, {"frequency_cm-1": 124, "symmetry": "B3u (∥ a)", "relative_intensity": 0, "raman_active": false, "kinetic_energy": "O 62%, P 28%"}, {"frequency_cm-1": 126, "symmetry": "B1u (∥ c)", "relative_intensity": 0, "raman_active": false, "kinetic_energy": "O 64%, P 20%"}, {"frequency_cm-1": 129, "symmetry": "Ag", "relative_intensity": null, "raman_active": true, "kinetic_energy": "O 58%, P 25%"}, {"frequency_cm-1": 131, "symmetry": "B1g", "relative_intensity": null, "raman_active": true, "kinetic_energy": "O 48%, Mn 21%, Li 19%"}, {"frequency_cm-1": 137, "symmetry": "B3u (∥ a)", "relative_intensity": 2, "raman_active": false, "kinetic_energy": "Mn 57%, O 32%"}, {"frequency_cm-1": 140, "symmetry": "B2g", "relative_intensity": null, "raman_active": true, "kinetic_energy": "O 59%, Mn 32%"}, {"frequency_cm-1": 142, "symmetry": "B1u (∥ c)", "relative_intensity": 0, "raman_active": false, "kinetic_energy": "O 64%, P 24%"}, {"frequency_cm-1": 144, "symmetry": "Ag", "relative_intensity": null, "raman_active": true, "kinetic_energy": "O 65%, P 20%"}, {"frequency_cm-1": 145, "symmetry": "B2u (∥ b)", "relative_intensity": 3, "raman_active": false, "kinetic_energy": "O 59%, Li 17%"}, {"frequency_cm-1": 147, "symmetry": "B2g", "relative_intensity": null, "raman_active": true, "kinetic_energy": "O 74%, P 25%"}, {"frequency_cm-1": 147, "symmetry": "B3g", "relative_intensity": null, "raman_active": true, "kinetic_energy": "O 68%, P 19%"}, {"frequency_cm-1": 148, "symmetry": "B3u (∥ a)", "relative_intensity": 0, "raman_active": false, "kinetic_energy": "O 58%, Mn 23%, P 16%"}, {"frequency_cm-1": 149, "symmetry": "B1u (∥ c)", "relative_intensity": 0, "raman_active": false, "kinetic_energy": "O 65%, Mn 25%"}, {"frequency_cm-1": 152, "symmetry": "B2g", "relative_intensity": null, "raman_active": true, "kinetic_energy": "O 46%, Mn 41%"}, {"frequency_cm-1": 156, "symmetry": "Au", "relative_intensity": null, "raman_active": false, "kinetic_energy": "O 70%"}, {"frequency_cm-1": 159, "symmetry": "Ag", "relative_intensity": null, "raman_active": true, "kinetic_energy": "Mn 33%, Li 32%, O 28%"}, {"frequency_cm-1": 161, "symmetry": "Au", "relative_intensity": null, "raman_active": false, "kinetic_energy": "Mn 65%, O 25%"}, {"frequency_cm-1": 161, "symmetry": "B3g", "relative_intensity": null, "raman_active": true, "kinetic_energy": "O 67%, Li 24%"}, {"frequency_cm-1": 162, "symmetry": "B1u (∥ c)", "relative_intensity": 0, "raman_active": false, "kinetic_energy": "O 66%, P 19%"}, {"frequency_cm-1": 167, "symmetry": "B2g", "relative_intensity": null, "raman_active": true, "kinetic_energy": "O 66%, Li 23%"}, {"frequency_cm-1": 175, "symmetry": "B3u (∥ a)", "relative_intensity": 4, "raman_active": false, "kinetic_energy": "O 65%, Li 19%"}, {"frequency_cm-1": 176, "symmetry": "B3g", "relative_intensity": null, "raman_active": true, "kinetic_energy": "Mn 54%, O 35%"}, {"frequency_cm-1": 178, "symmetry": "B2g", "relative_intensity": null, "raman_active": true, "kinetic_energy": "O 62%, P 37%"}, {"frequency_cm-1": 182, "symmetry": "B2u (∥ b)", "relative_intensity": 2, "raman_active": false, "kinetic_energy": "O 69%, Mn 18%"}, {"frequency_cm-1": 184, "symmetry": "B1g", "relative_intensity": null, "raman_active": true, "kinetic_energy": "O 76%"}, {"frequency_cm-1": 185, "symmetry": "B1u (∥ c)", "relative_intensity": 0, "raman_active": false, "kinetic_energy": "O 84%"}, {"frequency_cm-1": 185, "symmetry": "Ag", "relative_intensity": null, "raman_active": true, "kinetic_energy": "O 61%, Mn 16%"}, {"frequency_cm-1": 187, "symmetry": "B1u (∥ c)", "relative_intensity": 1, "raman_active": false, "kinetic_energy": "O 46%, Mn 38%"}, {"frequency_cm-1": 187, "symmetry": "B1g", "relative_intensity": null, "raman_active": true, "kinetic_energy": "O 32%, Mn 32%, Li 27%"}, {"frequency_cm-1": 193, "symmetry": "B2u (∥ b)", "relative_intensity": 0, "raman_active": false, "kinetic_energy": "O 69%, Mn 22%"}, {"frequency_cm-1": 193, "symmetry": "Au", "relative_intensity": null, "raman_active": false, "kinetic_energy": "O 85%"}, {"frequency_cm-1": 194, "symmetry": "B3u (∥ a)", "relative_intensity": 0, "raman_active": false, "kinetic_energy": "O 49%, Li 32%"}, {"frequency_cm-1": 197, "symmetry": "Ag", "relative_intensity": null, "raman_active": true, "kinetic_energy": "O 68%, Mn 26%"}, {"frequency_cm-1": 205, "symmetry": "Au", "relative_intensity": null, "raman_active": false, "kinetic_energy": "O 50%, Li 40%"}, {"frequency_cm-1": 205, "symmetry": "B2g", "relative_intensity": null, "raman_active": true, "kinetic_energy": "O 77%"}, {"frequency_cm-1": 207, "symmetry": "B3g", "relative_intensity": null, "raman_active": true, "kinetic_energy": "O 53%, Li 41%"}, {"frequency_cm-1": 208, "symmetry": "B1g", "relative_intensity": null, "raman_active": true, "kinetic_energy": "O 64%, Li 28%"}, {"frequency_cm-1": 210, "symmetry": "B3u (∥ a)", "relative_intensity": 0, "raman_active": false, "kinetic_energy": "O 72%"}, {"frequency_cm-1": 212, "symmetry": "B2u (∥ b)", "relative_intensity": 0, "raman_active": false, "kinetic_energy": "Li 45%, O 31%, Mn 18%"}, {"frequency_cm-1": 224, "symmetry": "B1u (∥ c)", "relative_intensity": 29, "raman_active": false, "kinetic_energy": "Li 63%, Mn 21%"}, {"frequency_cm-1": 228, "symmetry": "Ag", "relative_intensity": null, "raman_active": true, "kinetic_energy": "O 55%, Mn 34%"}, {"frequency_cm-1": 232, "symmetry": "B3u (∥ a)", "relative_intensity": 3, "raman_active": false, "kinetic_energy": "Mn 45%, O 44%"}, {"frequency_cm-1": 240, "symmetry": "B3u (∥ a)", "relative_intensity": 1, "raman_active": false, "kinetic_energy": "O 53%, Li 34%"}, {"frequency_cm-1": 249, "symmetry": "Au", "relative_intensity": null, "raman_active": false, "kinetic_energy": "O 62%, Li 26%"}, {"frequency_cm-1": 252, "symmetry": "B2g", "relative_intensity": null, "raman_active": true, "kinetic_energy": "Li 43%, O 33%, Mn 20%"}, {"frequency_cm-1": 261, "symmetry": "Au", "relative_intensity": null, "raman_active": false, "kinetic_energy": "O 67%, Li 19%"}, {"frequency_cm-1": 263, "symmetry": "Ag", "relative_intensity": null, "raman_active": true, "kinetic_energy": "O 47%, Li 43%"}, {"frequency_cm-1": 270, "symmetry": "B1g", "relative_intensity": null, "raman_active": true, "kinetic_energy": "O 78%"}, {"frequency_cm-1": 275, "symmetry": "B3g", "relative_intensity": null, "raman_active": true, "kinetic_energy": "O 71%"}, {"frequency_cm-1": 276, "symmetry": "B2u (∥ b)", "relative_intensity": 2, "raman_active": false, "kinetic_energy": "O 58%, Li 29%"}, {"frequency_cm-1": 282, "symmetry": "B1u (∥ c)", "relative_intensity": 0, "raman_active": false, "kinetic_energy": "O 54%, Mn 29%"}, {"frequency_cm-1": 283, "symmetry": "B1g", "relative_intensity": null, "raman_active": true, "kinetic_energy": "O 73%, Li 21%"}, {"frequency_cm-1": 284, "symmetry": "B2g", "relative_intensity": null, "raman_active": true, "kinetic_energy": "O 50%, Mn 33%"}, {"frequency_cm-1": 286, "symmetry": "B2u (∥ b)", "relative_intensity": 0, "raman_active": false, "kinetic_energy": "O 62%, Li 32%"}, {"frequency_cm-1": 300, "symmetry": "Ag", "relative_intensity": null, "raman_active": true, "kinetic_energy": "O 80%"}, {"frequency_cm-1": 302, "symmetry": "B2g", "relative_intensity": null, "raman_active": true, "kinetic_energy": "O 62%, Li 23%"}, {"frequency_cm-1": 303, "symmetry": "B3g", "relative_intensity": null, "raman_active": true, "kinetic_energy": "O 51%, Li 34%"}, {"frequency_cm-1": 304, "symmetry": "Au", "relative_intensity": null, "raman_active": false, "kinetic_energy": "O 65%, Li 31%"}, {"frequency_cm-1": 305, "symmetry": "B2u (∥ b)", "relative_intensity": 0, "raman_active": false, "kinetic_energy": "O 81%, Li 18%"}, {"frequency_cm-1": 305, "symmetry": "B3u (∥ a)", "relative_intensity": 3, "raman_active": false, "kinetic_energy": "O 77%"}, {"frequency_cm-1": 315, "symmetry": "B1g", "relative_intensity": null, "raman_active": true, "kinetic_energy": "O 70%, Li 24%"}, {"frequency_cm-1": 319, "symmetry": "B1u (∥ c)", "relative_intensity": 0, "raman_active": false, "kinetic_energy": "O 72%, P 15%"}, {"frequency_cm-1": 325, "symmetry": "B3u (∥ a)", "relative_intensity": 7, "raman_active": false, "kinetic_energy": "O 64%, P 20%, Li 16%"}, {"frequency_cm-1": 326, "symmetry": "B3g", "relative_intensity": null, "raman_active": true, "kinetic_energy": "O 79%, Li 17%"}, {"frequency_cm-1": 332, "symmetry": "B2g", "relative_intensity": null, "raman_active": true, "kinetic_energy": "O 77%, P 16%"}, {"frequency_cm-1": 333, "symmetry": "Ag", "relative_intensity": null, "raman_active": true, "kinetic_energy": "Li 48%, O 42%"}, {"frequency_cm-1": 339, "symmetry": "B3u (∥ a)", "relative_intensity": 11, "raman_active": false, "kinetic_energy": "O 54%, Li 37%"}, {"frequency_cm-1": 341, "symmetry": "B2g", "relative_intensity": null, "raman_active": true, "kinetic_energy": "Li 45%, O 43%"}, {"frequency_cm-1": 342, "symmetry": "B3g", "relative_intensity": null, "raman_active": true, "kinetic_energy": "Li 64%, O 32%"}, {"frequency_cm-1": 349, "symmetry": "Au", "relative_intensity": null, "raman_active": false, "kinetic_energy": "O 51%, Li 42%"}, {"frequency_cm-1": 350, "symmetry": "B1g", "relative_intensity": null, "raman_active": true, "kinetic_energy": "Li 70%, O 30%"}, {"frequency_cm-1": 352, "symmetry": "B1u (∥ c)", "relative_intensity": 2, "raman_active": false, "kinetic_energy": "O 79%, P 17%"}, {"frequency_cm-1": 352, "symmetry": "Ag", "relative_intensity": null, "raman_active": true, "kinetic_energy": "O 79%, P 18%"}, {"frequency_cm-1": 353, "symmetry": "B2u (∥ b)", "relative_intensity": 0, "raman_active": false, "kinetic_energy": "O 49%, Li 44%"}, {"frequency_cm-1": 356, "symmetry": "B1g", "relative_intensity": null, "raman_active": true, "kinetic_energy": "Li 50%, O 40%"}, {"frequency_cm-1": 359, "symmetry": "B2u (∥ b)", "relative_intensity": 0, "raman_active": false, "kinetic_energy": "O 62%, Li 29%"}, {"frequency_cm-1": 365, "symmetry": "Au", "relative_intensity": null, "raman_active": false, "kinetic_energy": "O 61%, Li 34%"}, {"frequency_cm-1": 369, "symmetry": "B2g", "relative_intensity": null, "raman_active": true, "kinetic_energy": "Li 52%, O 39%"}, {"frequency_cm-1": 372, "symmetry": "B1u (∥ c)", "relative_intensity": 0, "raman_active": false, "kinetic_energy": "O 49%, Li 33%, P 17%"}, {"frequency_cm-1": 374, "symmetry": "B3g", "relative_intensity": null, "raman_active": true, "kinetic_energy": "O 61%, Li 33%"}, {"frequency_cm-1": 378, "symmetry": "B1g", "relative_intensity": null, "raman_active": true, "kinetic_energy": "O 75%"}, {"frequency_cm-1": 380, "symmetry": "B1g", "relative_intensity": null, "raman_active": true, "kinetic_energy": "O 92%"}, {"frequency_cm-1": 382, "symmetry": "B3g", "relative_intensity": null, "raman_active": true, "kinetic_energy": "O 81%"}, {"frequency_cm-1": 383, "symmetry": "B2u (∥ b)", "relative_intensity": 0, "raman_active": false, "kinetic_energy": "O 93%"}, {"frequency_cm-1": 385, "symmetry": "Ag", "relative_intensity": null, "raman_active": true, "kinetic_energy": "O 71%, Li 19%"}, {"frequency_cm-1": 387, "symmetry": "Au", "relative_intensity": null, "raman_active": false, "kinetic_energy": "O 92%"}, {"frequency_cm-1": 387, "symmetry": "B3u (∥ a)", "relative_intensity": 0, "raman_active": false, "kinetic_energy": "O 76%"}, {"frequency_cm-1": 387, "symmetry": "B3g", "relative_intensity": null, "raman_active": true, "kinetic_energy": "O 77%"}, {"frequency_cm-1": 388, "symmetry": "B1u (∥ c)", "relative_intensity": 2, "raman_active": false, "kinetic_energy": "Li 63%, O 31%"}, {"frequency_cm-1": 393, "symmetry": "B1u (∥ c)", "relative_intensity": 0, "raman_active": false, "kinetic_energy": "O 69%, Li 23%"}, {"frequency_cm-1": 394, "symmetry": "B3u (∥ a)", "relative_intensity": 5, "raman_active": false, "kinetic_energy": "O 82%"}, {"frequency_cm-1": 394, "symmetry": "Ag", "relative_intensity": null, "raman_active": true, "kinetic_energy": "Li 62%, O 31%"}, {"frequency_cm-1": 396, "symmetry": "B2u (∥ b)", "relative_intensity": 3, "raman_active": false, "kinetic_energy": "O 56%, Li 33%"}, {"frequency_cm-1": 397, "symmetry": "Au", "relative_intensity": null, "raman_active": false, "kinetic_energy": "O 55%, Li 36%"}, {"frequency_cm-1": 404, "symmetry": "B2g", "relative_intensity": null, "raman_active": true, "kinetic_energy": "O 87%"}, {"frequency_cm-1": 413, "symmetry": "B3u (∥ a)", "relative_intensity": 4, "raman_active": false, "kinetic_energy": "O 59%, Li 30%"}, {"frequency_cm-1": 413, "symmetry": "Ag", "relative_intensity": null, "raman_active": true, "kinetic_energy": "O 87%"}, {"frequency_cm-1": 414, "symmetry": "B3u (∥ a)", "relative_intensity": 1, "raman_active": false, "kinetic_energy": "Li 56%, O 36%"}, {"frequency_cm-1": 416, "symmetry": "Ag", "relative_intensity": null, "raman_active": true, "kinetic_energy": "O 76%"}, {"frequency_cm-1": 418, "symmetry": "B2g", "relative_intensity": null, "raman_active": true, "kinetic_energy": "O 75%"}, {"frequency_cm-1": 419, "symmetry": "B1u (∥ c)", "relative_intensity": 2, "raman_active": false, "kinetic_energy": "O 83%"}, {"frequency_cm-1": 432, "symmetry": "B2g", "relative_intensity": null, "raman_active": true, "kinetic_energy": "O 53%, Li 40%"}, {"frequency_cm-1": 435, "symmetry": "B1u (∥ c)", "relative_intensity": 2, "raman_active": false, "kinetic_energy": "O 52%, Li 40%"}, {"frequency_cm-1": 457, "symmetry": "B2u (∥ b)", "relative_intensity": 36, "raman_active": false, "kinetic_energy": "O 60%, P 38%"}, {"frequency_cm-1": 458, "symmetry": "B1u (∥ c)", "relative_intensity": 4, "raman_active": false, "kinetic_energy": "O 61%, P 38%"}, {"frequency_cm-1": 459, "symmetry": "B3g", "relative_intensity": null, "raman_active": true, "kinetic_energy": "O 61%, P 38%"}, {"frequency_cm-1": 465, "symmetry": "Ag", "relative_intensity": null, "raman_active": true, "kinetic_energy": "O 53%, P 34%"}, {"frequency_cm-1": 466, "symmetry": "B3u (∥ a)", "relative_intensity": 0, "raman_active": false, "kinetic_energy": "O 68%, P 29%"}, {"frequency_cm-1": 469, "symmetry": "Au", "relative_intensity": null, "raman_active": false, "kinetic_energy": "O 65%, P 34%"}, {"frequency_cm-1": 470, "symmetry": "B1g", "relative_intensity": null, "raman_active": true, "kinetic_energy": "O 67%, P 32%"}, {"frequency_cm-1": 471, "symmetry": "B2g", "relative_intensity": null, "raman_active": true, "kinetic_energy": "O 55%, P 26%, Li 18%"}, {"frequency_cm-1": 481, "symmetry": "B2u (∥ b)", "relative_intensity": 45, "raman_active": false, "kinetic_energy": "O 55%, P 43%"}, {"frequency_cm-1": 482, "symmetry": "B3g", "relative_intensity": null, "raman_active": true, "kinetic_energy": "O 60%, P 37%"}, {"frequency_cm-1": 493, "symmetry": "B1g", "relative_intensity": null, "raman_active": true, "kinetic_energy": "O 88%"}, {"frequency_cm-1": 493, "symmetry": "B1u (∥ c)", "relative_intensity": 3, "raman_active": false, "kinetic_energy": "O 53%, P 36%"}, {"frequency_cm-1": 494, "symmetry": "Ag", "relative_intensity": null, "raman_active": true, "kinetic_energy": "O 51%, P 35%"}, {"frequency_cm-1": 498, "symmetry": "Au", "relative_intensity": null, "raman_active": false, "kinetic_energy": "O 81%, P 17%"}, {"frequency_cm-1": 502, "symmetry": "B3g", "relative_intensity": null, "raman_active": true, "kinetic_energy": "O 89%"}, {"frequency_cm-1": 505, "symmetry": "B2u (∥ b)", "relative_intensity": 0, "raman_active": false, "kinetic_energy": "O 95%"}, {"frequency_cm-1": 510, "symmetry": "B2g", "relative_intensity": null, "raman_active": true, "kinetic_energy": "O 63%, P 32%"}, {"frequency_cm-1": 511, "symmetry": "Au", "relative_intensity": null, "raman_active": false, "kinetic_energy": "O 70%, P 29%"}, {"frequency_cm-1": 521, "symmetry": "B3u (∥ a)", "relative_intensity": 0, "raman_active": false, "kinetic_energy": "O 61%, P 28%"}, {"frequency_cm-1": 525, "symmetry": "B1g", "relative_intensity": null, "raman_active": true, "kinetic_energy": "O 64%, P 30%"}, {"frequency_cm-1": 535, "symmetry": "Ag", "relative_intensity": null, "raman_active": true, "kinetic_energy": "O 67%, P 28%"}, {"frequency_cm-1": 538, "symmetry": "B1u (∥ c)", "relative_intensity": 13, "raman_active": false, "kinetic_energy": "O 71%, P 27%"}, {"frequency_cm-1": 559, "symmetry": "B2g", "relative_intensity": null, "raman_active": true, "kinetic_energy": "O 65%, P 30%"}, {"frequency_cm-1": 559, "symmetry": "B3u (∥ a)", "relative_intensity": 0, "raman_active": false, "kinetic_energy": "O 66%, P 30%"}, {"frequency_cm-1": 562, "symmetry": "B1u (∥ c)", "relative_intensity": 0, "raman_active": false, "kinetic_energy": "O 71%, P 28%"}, {"frequency_cm-1": 567, "symmetry": "B2u (∥ b)", "relative_intensity": 2, "raman_active": false, "kinetic_energy": "O 78%, P 20%"}, {"frequency_cm-1": 571, "symmetry": "Au", "relative_intensity": null, "raman_active": false, "kinetic_energy": "O 76%, P 22%"}, {"frequency_cm-1": 572, "symmetry": "Ag", "relative_intensity": null, "raman_active": true, "kinetic_energy": "O 64%, P 33%"}, {"frequency_cm-1": 575, "symmetry": "B3g", "relative_intensity": null, "raman_active": true, "kinetic_energy": "O 77%, P 20%"}, {"frequency_cm-1": 576, "symmetry": "B2g", "relative_intensity": null, "raman_active": true, "kinetic_energy": "O 73%, P 22%"}, {"frequency_cm-1": 578, "symmetry": "B1g", "relative_intensity": null, "raman_active": true, "kinetic_energy": "O 76%, P 19%"}, {"frequency_cm-1": 580, "symmetry": "B3u (∥ a)", "relative_intensity": 0, "raman_active": false, "kinetic_energy": "O 74%, P 21%"}, {"frequency_cm-1": 582, "symmetry": "Ag", "relative_intensity": null, "raman_active": true, "kinetic_energy": "O 78%, P 18%"}, {"frequency_cm-1": 585, "symmetry": "B2g", "relative_intensity": null, "raman_active": true, "kinetic_energy": "O 68%, P 30%"}, {"frequency_cm-1": 587, "symmetry": "B1u (∥ c)", "relative_intensity": 1, "raman_active": false, "kinetic_energy": "O 73%, P 23%"}, {"frequency_cm-1": 599, "symmetry": "B3u (∥ a)", "relative_intensity": 1, "raman_active": false, "kinetic_energy": "O 71%, P 26%"}, {"frequency_cm-1": 678, "symmetry": "B3u (∥ a)", "relative_intensity": 6, "raman_active": false, "kinetic_energy": "O 63%, P 34%"}, {"frequency_cm-1": 686, "symmetry": "B1u (∥ c)", "relative_intensity": 0, "raman_active": false, "kinetic_energy": "O 60%, P 36%"}, {"frequency_cm-1": 693, "symmetry": "Ag", "relative_intensity": null, "raman_active": true, "kinetic_energy": "O 66%, P 34%"}, {"frequency_cm-1": 695, "symmetry": "B2g", "relative_intensity": null, "raman_active": true, "kinetic_energy": "O 67%, P 33%"}, {"frequency_cm-1": 708, "symmetry": "Au", "relative_intensity": null, "raman_active": false, "kinetic_energy": "P 57%, O 43%"}, {"frequency_cm-1": 714, "symmetry": "B2u (∥ b)", "relative_intensity": 0, "raman_active": false, "kinetic_energy": "P 58%, O 42%"}, {"frequency_cm-1": 730, "symmetry": "B3g", "relative_intensity": null, "raman_active": true, "kinetic_energy": "P 56%, O 44%"}, {"frequency_cm-1": 732, "symmetry": "B2g", "relative_intensity": null, "raman_active": true, "kinetic_energy": "P 52%, O 48%"}, {"frequency_cm-1": 736, "symmetry": "B1g", "relative_intensity": null, "raman_active": true, "kinetic_energy": "P 55%, O 45%"}, {"frequency_cm-1": 739, "symmetry": "Ag", "relative_intensity": null, "raman_active": true, "kinetic_energy": "P 53%, O 46%"}, {"frequency_cm-1": 748, "symmetry": "B3u (∥ a)", "relative_intensity": 0, "raman_active": false, "kinetic_energy": "P 51%, O 49%"}, {"frequency_cm-1": 749, "symmetry": "B1u (∥ c)", "relative_intensity": 4, "raman_active": false, "kinetic_energy": "P 52%, O 48%"}, {"frequency_cm-1": 767, "symmetry": "B1g", "relative_intensity": null, "raman_active": true, "kinetic_energy": "P 81%, O 19%", "motion": "stretches P–O"}, {"frequency_cm-1": 778, "symmetry": "B3g", "relative_intensity": null, "raman_active": true, "kinetic_energy": "P 78%, O 22%", "motion": "stretches P–O"}, {"frequency_cm-1": 780, "symmetry": "Au", "relative_intensity": null, "raman_active": false, "kinetic_energy": "P 80%, O 19%", "motion": "stretches P–O"}, {"frequency_cm-1": 790, "symmetry": "B2u (∥ b)", "relative_intensity": 1, "raman_active": false, "kinetic_energy": "P 79%, O 21%", "motion": "stretches P–O"}, {"frequency_cm-1": 923, "symmetry": "B3g", "relative_intensity": null, "raman_active": true, "kinetic_energy": "O 85%", "motion": "stretches P–O"}, {"frequency_cm-1": 924, "symmetry": "Au", "relative_intensity": null, "raman_active": false, "kinetic_energy": "O 85%, P 15%", "motion": "stretches P–O"}, {"frequency_cm-1": 924, "symmetry": "B1g", "relative_intensity": null, "raman_active": true, "kinetic_energy": "O 85%, P 15%", "motion": "stretches P–O"}, {"frequency_cm-1": 924, "symmetry": "B2u (∥ b)", "relative_intensity": 100, "raman_active": false, "kinetic_energy": "O 85%, P 15%", "motion": "stretches P–O"}, {"frequency_cm-1": 1032, "symmetry": "B1u (∥ c)", "relative_intensity": 24, "raman_active": false, "kinetic_energy": "O 80%, P 20%", "motion": "stretches P–O"}, {"frequency_cm-1": 1033, "symmetry": "Ag", "relative_intensity": null, "raman_active": true, "kinetic_energy": "O 85%", "motion": "stretches P–O"}, {"frequency_cm-1": 1034, "symmetry": "B3g", "relative_intensity": null, "raman_active": true, "kinetic_energy": "O 74%, P 26%", "motion": "stretches P–O"}, {"frequency_cm-1": 1035, "symmetry": "Au", "relative_intensity": null, "raman_active": false, "kinetic_energy": "O 73%, P 27%", "motion": "stretches P–O"}, {"frequency_cm-1": 1038, "symmetry": "B2g", "relative_intensity": null, "raman_active": true, "kinetic_energy": "O 80%, P 19%", "motion": "stretches P–O"}, {"frequency_cm-1": 1048, "symmetry": "B2u (∥ b)", "relative_intensity": 26, "raman_active": false, "kinetic_energy": "O 78%, P 22%", "motion": "stretches P–O"}, {"frequency_cm-1": 1056, "symmetry": "B1u (∥ c)", "relative_intensity": 49, "raman_active": false, "kinetic_energy": "O 82%, P 18%", "motion": "stretches P–O"}, {"frequency_cm-1": 1062, "symmetry": "B1g", "relative_intensity": null, "raman_active": true, "kinetic_energy": "O 73%, P 27%", "motion": "stretches P–O"}, {"frequency_cm-1": 1062, "symmetry": "B2g", "relative_intensity": null, "raman_active": true, "kinetic_energy": "O 81%, P 19%", "motion": "stretches P–O"}, {"frequency_cm-1": 1065, "symmetry": "B3u (∥ a)", "relative_intensity": 1, "raman_active": false, "kinetic_energy": "O 87%", "motion": "stretches P–O"}, {"frequency_cm-1": 1067, "symmetry": "Ag", "relative_intensity": null, "raman_active": true, "kinetic_energy": "O 78%, P 22%", "motion": "stretches P–O"}, {"frequency_cm-1": 1089, "symmetry": "B3u (∥ a)", "relative_intensity": 3, "raman_active": false, "kinetic_energy": "O 81%, P 19%", "motion": "stretches P–O"}, {"frequency_cm-1": 1096, "symmetry": "Au", "relative_intensity": null, "raman_active": false, "kinetic_energy": "O 84%, P 16%", "motion": "stretches P–O"}, {"frequency_cm-1": 1102, "symmetry": "B2u (∥ b)", "relative_intensity": 1, "raman_active": false, "kinetic_energy": "O 80%, P 20%", "motion": "stretches P–O"}, {"frequency_cm-1": 1107, "symmetry": "B3g", "relative_intensity": null, "raman_active": true, "kinetic_energy": "O 80%, P 19%", "motion": "stretches P–O"}, {"frequency_cm-1": 1112, "symmetry": "B1g", "relative_intensity": null, "raman_active": true, "kinetic_energy": "O 82%, P 18%", "motion": "stretches P–O"}, {"frequency_cm-1": 1113, "symmetry": "Ag", "relative_intensity": null, "raman_active": true, "kinetic_energy": "O 83%, P 17%", "motion": "stretches P–O"}, {"frequency_cm-1": 1116, "symmetry": "B1u (∥ c)", "relative_intensity": 20, "raman_active": false, "kinetic_energy": "O 80%, P 20%", "motion": "stretches P–O"}, {"frequency_cm-1": 1116, "symmetry": "B2g", "relative_intensity": null, "raman_active": true, "kinetic_energy": "O 76%, P 23%", "motion": "stretches P–O"}, {"frequency_cm-1": 1140, "symmetry": "B3u (∥ a)", "relative_intensity": 0, "raman_active": false, "kinetic_energy": "O 77%, P 23%", "motion": "stretches P–O"}, {"frequency_cm-1": 1141, "symmetry": "B1u (∥ c)", "relative_intensity": 4, "raman_active": false, "kinetic_energy": "O 72%, P 28%", "motion": "stretches P–O"}, {"frequency_cm-1": 1148, "symmetry": "Ag", "relative_intensity": null, "raman_active": true, "kinetic_energy": "O 79%, P 20%", "motion": "stretches P–O"}, {"frequency_cm-1": 1149, "symmetry": "B2g", "relative_intensity": null, "raman_active": true, "kinetic_energy": "O 83%, P 16%", "motion": "stretches P–O"}, {"frequency_cm-1": 1154, "symmetry": "B1u (∥ c)", "relative_intensity": 9, "raman_active": false, "kinetic_energy": "O 82%, P 18%", "motion": "stretches P–O"}, {"frequency_cm-1": 1155, "symmetry": "B3u (∥ a)", "relative_intensity": 18, "raman_active": false, "kinetic_energy": "O 69%, P 31%", "motion": "stretches P–O"}, {"frequency_cm-1": 1172, "symmetry": "B2g", "relative_intensity": null, "raman_active": true, "kinetic_energy": "O 69%, P 31%", "motion": "stretches P–O"}, {"frequency_cm-1": 1174, "symmetry": "Ag", "relative_intensity": null, "raman_active": true, "kinetic_energy": "O 70%, P 30%", "motion": "stretches P–O"}, {"frequency_cm-1": 1191, "symmetry": "B3u (∥ a)", "relative_intensity": 2, "raman_active": false, "kinetic_energy": "O 73%, P 27%", "motion": "stretches P–O"}, {"frequency_cm-1": 1204, "symmetry": "B1g", "relative_intensity": null, "raman_active": true, "kinetic_energy": "O 55%, P 45%", "motion": "stretches P–O"}, {"frequency_cm-1": 1204, "symmetry": "B2u (∥ b)", "relative_intensity": 0, "raman_active": false, "kinetic_energy": "O 55%, P 45%", "motion": "stretches P–O"}, {"frequency_cm-1": 1211, "symmetry": "Ag", "relative_intensity": null, "raman_active": true, "kinetic_energy": "O 55%, P 45%", "motion": "stretches P–O"}, {"frequency_cm-1": 1216, "symmetry": "B3u (∥ a)", "relative_intensity": 44, "raman_active": false, "kinetic_energy": "O 55%, P 45%", "motion": "stretches P–O"}, {"frequency_cm-1": 1227, "symmetry": "Au", "relative_intensity": null, "raman_active": false, "kinetic_energy": "O 56%, P 44%", "motion": "stretches P–O"}, {"frequency_cm-1": 1235, "symmetry": "B2g", "relative_intensity": null, "raman_active": true, "kinetic_energy": "O 57%, P 43%", "motion": "stretches P–O"}, {"frequency_cm-1": 1236, "symmetry": "B1u (∥ c)", "relative_intensity": 0, "raman_active": false, "kinetic_energy": "O 56%, P 44%", "motion": "stretches P–O"}, {"frequency_cm-1": 1237, "symmetry": "B3g", "relative_intensity": null, "raman_active": true, "kinetic_energy": "O 55%, P 44%", "motion": "stretches P–O"}, {"frequency_cm-1": 1263, "symmetry": "Ag", "relative_intensity": null, "raman_active": true, "kinetic_energy": "O 54%, P 46%", "motion": "stretches P–O"}, {"frequency_cm-1": 1264, "symmetry": "B3u (∥ a)", "relative_intensity": 24, "raman_active": false, "kinetic_energy": "O 54%, P 46%", "motion": "stretches P–O"}, {"frequency_cm-1": 1280, "symmetry": "B2g", "relative_intensity": null, "raman_active": true, "kinetic_energy": "O 57%, P 43%", "motion": "stretches P–O"}, {"frequency_cm-1": 1280, "symmetry": "Ag", "relative_intensity": null, "raman_active": true, "kinetic_energy": "O 58%, P 42%", "motion": "stretches P–O"}, {"frequency_cm-1": 1289, "symmetry": "B3u (∥ a)", "relative_intensity": 22, "raman_active": false, "kinetic_energy": "O 58%, P 42%", "motion": "stretches P–O"}, {"frequency_cm-1": 1293, "symmetry": "B1u (∥ c)", "relative_intensity": 17, "raman_active": false, "kinetic_energy": "O 57%, P 43%", "motion": "stretches P–O"}, {"frequency_cm-1": 1305, "symmetry": "B1u (∥ c)", "relative_intensity": 5, "raman_active": false, "kinetic_energy": "O 57%, P 42%", "motion": "stretches P–O"}, {"frequency_cm-1": 1349, "symmetry": "B2g", "relative_intensity": null, "raman_active": true, "kinetic_energy": "O 55%, P 45%", "motion": "stretches P–O"}]}, "ground_state": {"method": "r²SCAN+U", "program": "dft", "energy_above_hull_meV_per_atom": 10, "magnetic_order": "antiferromagnetic"}, "notes_on_the_results": {"notes": ["The Born charges, as means over directions and each element's atoms, are 1.19 for Li, 2.52 for Mn, 3.55 for P and −1.59 for O. A line's dipole needn't follow from the mean Born charges, since their principal values run from −3.59 to −0.89 for O.", "The lowest vibration at Γ, at 29i cm⁻¹, is too near zero to tell whether the crystal would distort."]}, "run_times": {"this_property": ["r²SCAN+U finite-difference Γ-point phonons with their ground state (76 atoms, 3×3×3 k-mesh, spin-polarised): 3.6 h on 16 vCPUs (Intel Xeon).", "r²SCAN+U single point with Berry-phase polarisation, 65 runs (76 atoms, 3×3×3 k-mesh, spin-polarised): 29 s to 3.0 min each on 16 vCPUs, summing to 90 min.", "HSE06 single point (76 atoms, 4 k-points, spin-polarised): 99 s on 16 vCPUs (Intel Xeon).", "HSE06 DFPT permittivity and Born charges with their ground state (76 atoms, 4 k-points, further k-points of its own for the field's response, spin-polarised): 15 min on 32 vCPUs (Intel Xeon).", "Together these used 90 vCPU-hours."]}}